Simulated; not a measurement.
{"formula": "Sr2CaBN3", "space_group": "P4/mmm", "property": "point defect", "of": {"defect": "Be on B's site"}, "method": {"name": "r²SCAN supercell at one k-point, searched from several starting structures in PBEsol, corrected for its size, and set against HSE06's band edges", "program": "VASP 6.6.1, with our DFT code for the band edges and the permittivity, and pydefect 0.10.1 for the correction", "known_error": "Twenty-four acceptors' levels were 0.26 eV from measured ones on average, and mostly too deep; formation energies were 0.5 eV off for Schottky and Frenkel pairs, nearly all in halides, and a like calculation of neutral oxygen vacancies was 0.8 eV off."}, "notes": ["Charges from +1 to −1 were calculated, in a supercell of 56 atoms whose images lie 10.5 Å apart. There, at one mean-value k-point, away from Γ, VASP relaxed six defect structures with PBEsol, and then, with r²SCAN, the best at each charge that the defect held. A relaxation stops, often at its first step in the second functional, once it is predicted to gain under 4 meV more in the first or 8 meV in the second, and that gain is counted. One that runs out of steps may have up to 50 meV left. The size correction (after Kumagai and Oba) uses a static permittivity of 24 to 124 by axis.", "Only the nearest neighbours are listed, so longer bonds may be left out.", "The remaining notes are on the crystal's structure and ground state.", "The gap in r²SCAN is typically 20 to 30% too narrow, by our tests."], "structure": {"cell": {"a": 3.716, "c": 8.379}, "sites": [["Sr", "2g", 0, 0, 0.2849], ["Ca", "1c", 0.5, 0.5, 0], ["B", "1d", 0.5, 0.5, 0.5], ["N", "1a", 0, 0, 0], ["N", "2h", 0.5, 0.5, 0.3392]], "relaxed_in": "r²SCAN", "starting_structure": "a calculated one, made by putting other elements into a structure from the Materials Project or the Crystallography Open Database and relaxing it with the learned potential PET-OMat"}, "values": {"host_band_gap_eV": 1.7, "stable_charges": [0, -1], "transition_levels": [{"charges": "0/-1", "above_valence_band_eV": 0.0, "below_conduction_band_eV": 1.7, "kind": "shallow acceptor"}], "formation_energy_with_fermi_level_at_valence_band_top_eV": {"0": 0.82, "-1": 0.82}, "formation_energy_with_fermi_level_in_mid_gap_eV": -0.03, "growth_for_these_energies": {"favours_the_defect": "most", "chemical_potentials_from_elements_at_0_K_eV": {"Be": -1.86, "B": -3.09}, "in_equilibrium_with": ["the phases into which the crystal would decompose, in its place", "N₂ gas at 1000 K and 1 bar", "solid Ca₃BN₃ from the Materials Project", "solid Ca₃N₂ from the Materials Project", "solid Ca₂BeN₂ (structure by analogy)"]}}, "ground_state": {"method": "r²SCAN", "program": "our DFT code", "energy_above_hull_meV_per_atom": 18, "magnetic_order": "none"}, "notes_on_the_results": {"notes": ["Aligned by the mean electrostatic potential, HSE06's valence-band top lies 0.41 eV below r²SCAN's, and its conduction-band bottom 0.04 eV above r²SCAN's, whose gap is 1.25 eV with the supercell's settings. Unless it is said below, a deep level stays put while those edges move, so its depth changes by that edge's shift.", "The level (0/−1) is shallow: no deeper state of its hole was found by a search that began in PBEsol, and a hydrogen-like model with a calculated band mass of 0.95 free-electron masses binds it by under 0.01 eV.", "At a charge of −1, it has 2 N at 1.52 Å, where B had 2 N at 1.35 Å.", "These energies put the crystal 18 meV per atom above its competing phases of other formulas, which is within the functional's error, so it is taken as level with them, which narrows the chemical potentials' range or fixes them.", "N₂ is taken as no richer than at 1000 K and 1 bar, and all else is at 0 K. With the Fermi level less than 0.88 eV below the conduction-band bottom its energy is below zero, so it would form until it had pushed the Fermi level back. The supercell's shape and volume were held, and the strain around this Be reaches its images, so the formation energies may be too high or too low."]}, "run_times": {"this_property": ["Our DFT code, r²SCAN single point (7 atoms, 72 k-points): 5 s on 4 vCPUs (AMD EPYC).", "Our DFT code, HSE06 single point with band energies (7 atoms, 128 k-points, bands at 1 k-point): 24 s on 16 vCPUs (AMD EPYC).", "Our DFT code, r²SCAN single point with band energies (7 atoms, 216 k-points, bands at 4 k-points): 5 s on 4 vCPUs (AMD EPYC).", "Our DFT code, r²SCAN DFPT Γ-point phonons, permittivity and Born charges with their ground state (7 atoms, 196 k-points, further k-points of its own for the field's response): 16 s on 16 vCPUs (AMD EPYC).", "Our DFT code, r²SCAN DFPT Γ-point phonons with their ground state (7 atoms, 768 k-points): 27 s on 16 vCPUs (AMD EPYC).", "pydefect, finite-size charge corrections, 5 runs: 2 to 3 s each on 4 vCPUs (AMD EPYC), summing to 13 s.", "Its runs, timed or not, include those on the perfect crystal, and any on an element, but not those behind its hull of competing phases."]}}